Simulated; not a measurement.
{"formula": "Fr2RbIrF6", "space_group": "Fm-3m", "property": "spin–orbit splittings at the band edges", "method": {"name": "r²SCAN with spin–orbit coupling", "program": "dft", "known_error": "In our tests on 11 semiconductors with no atom heavier than tellurium, r²SCAN's split-off energies were typically 5% under the measured ones (in Carrier and Wei, arXiv:cond-mat/0403409), while its gaps are usually too narrow, and its spin splittings have had only one test against measurement (Sakano et al., arXiv:1205.3005)."}, "notes": ["The bands, and so the gap, were made self-consistent with spin–orbit coupling, with no atom moved.", "The crystal has an inversion, which with time reversal keeps every level twofold, so no band's spins are split.", "The remaining notes are on the crystal's structure and ground state.", "Nearly all the compounds of Fr from which the hull is built are copies of like elements' compounds, so a missing competing phase is likelier than usual.", "In our tests on compounds of Rh, Ir, Pd, Pt or Au with oxygen or a halogen, the gap in r²SCAN was typically 30 to 50% narrower than HSE06's, which may itself be too wide.", "With spin–orbit coupling a gap in r²SCAN is usually too narrow, so it needn't be nearer the real one than the gap without."], "values": {"r²SCAN_gap_without_the_coupling_eV": 3.09, "r²SCAN_gap_with_the_coupling_eV": 2.76, "valence_top_at": "W", "conduction_bottom_at": "X", "valence_split_off_energy_eV": 0.76, "valence_spin_splitting_meV": 0, "valence_spin_splitting_coefficient_α_eV_Å": 0, "conduction_spin_splitting_meV": 0, "conduction_spin_splitting_coefficient_α_eV_Å": 0}, "structure": {"cell": {"a": 9.364}, "sites": [["Fr", "8c", 0.25, 0.25, 0.25], ["Rb", "4a", 0, 0, 0], ["Ir", "4b", 0.5, 0.5, 0.5], ["F", "24e", 0.2844, 0, 0]], "relaxed_in": "r²SCAN", "starting_structure": "a guess, made by putting other elements into another crystal's structure, with its cell estimated from like compounds, by learned potentials and a fit to DFT's volumes"}, "ground_state": {"method": "r²SCAN", "program": "dft", "energy_above_hull_meV_per_atom": 0, "magnetic_order": "none"}, "notes_on_the_results": {"notes": ["Without the coupling, the valence edge at W has three levels within 60 meV. With it, the second pair of levels there lies 741 meV lower than the first, and the third 775 meV lower. That fits one threefold level which the crystal field has split, with a split-off energy of 757 meV, though the levels' orbitals weren't examined. The coupling has the reverse of its sign in p orbitals, so papers often give this energy a minus sign.", "Without the coupling, the conduction edge isn't a threefold level that lies clear of the other bands, so it gets no split-off energy."]}, "run_times": {"this_property": ["r²SCAN+SOC single point with band energies (10 atoms, 4×4×4 k-mesh, with a search for the band edges over many further k-points): 75 s on 16 vCPUs (Intel Xeon)."]}}